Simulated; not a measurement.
{"fragment": "CH3", "formula": "CH3", "covered_by": "CH3*, 6 in the cell, or 4.8 a nm²", "face": "tetragonal WSi₂(112)", "about": "Part of a network of reactions for the thermal atomic layer deposition of WSi2 on itself. The slab was cut from the crystal at rev-vdW-DF2's lattice (a = 3.226, c = 7.858 Å), and is 8.4 Å thick, with its lowest 57% of atoms held and Si outermost. In rev-vdW-DF2 it had the lowest surface energy of 19 endings of 9 low-index faces that aren't polar, each in its smallest cell, at chemical potentials midway between those of the film's equilibria with its two neighbouring solids. In rev-vdW-DF2's tests of this slab with Cl, CO and an adatom, a finer k-mesh than the energies' moved an energy of adsorption by up to 0.005 eV (0.3%), a wider cell (where the site was the same) by 0.04 eV (2.4%), and more held layers by 0.09 eV (5.5%), where the percentages are of those energies' mean size. Its outer atoms shift off their symmetric places, in patterns that lie within 0.02 eV a cell of one another. The film is taken to be this form of the crystal, though it may grow in another, or be amorphous.", "method": "Plane-wave PAW DFT in our DFT code. rev-vdW-DF2 made the structures and vibrations, from starts that learned potentials proposed, and r²SCAN+rVV10, optB88-vdW and RPBE are single points on those structures. optB88-vdW is close kin to rev-vdW-DF2, so their agreement shows little. RPBE has no dispersion, so it binds large fragments too weakly, to the slab and to each other. A star marks what is adsorbed. Energies are electronic, with no zero-point energy unless they say so. PET-MAD ran with D3 dispersion. The slab is W24Si60, with its lowest 48 atoms held, in a cell of 1.24 nm² by 25 Å, with a dipole correction. Its k-mesh is 2×2 shifted for structures and 3×3 for energies, which are extrapolated from a Gaussian smearing of 0.2 eV. Each energy had a search for lower electronic states. rev-vdW-DF2's also tested for a magnet, and the other methods have spin only where it found one. In a bond or a structure the slab's atoms are marked (s) and the layer's (l), and z is from the slab's highest atom under the layer alone. Atoms count as bonded within 1.22 times the sum of their covalent radii plus 0.1 Å, and hollows of different stacking aren't told apart. Wavenumbers are with the slab held still, so by the reduced mass the stretch of a bond to one of its atoms is too low, by up to about half where that atom is much the lighter. The layer is held still too, so the stretch of a heavy atom's bond to one of its light atoms can be several times too low. The layer's copies are spectators, and whatever the equation names is added to them. Every structure has that same count, which stay whole on the slab but are arranged anew, and its energy is taken against the layer alone, as its own search arranged it, which needn't be the lowest way. What is added can squeeze the spectators into the rest of a small cell, which can cost more than on a wide face at this coverage. Only a metal atom that is added, bare or in a complex, may bond to spectators, and not if one of its ligands is their like. Any other bond to one counts as another species, and so as another step. Whether such a layer would form, or last at a process's temperature, isn't tested here.", "the_layer_alone_in_rev-vdW-DF2": {"copies_by_their_bonds": {"C to 1 Si": 6}}, "known_errors": ["Against 9 binding energies of H, O and small molecules on Ru, Rh and Ir, derived from measurements, the mean absolute error was 0.33 eV (29% of the mean size) in rev-vdW-DF2, 0.49 (43%) in r²SCAN+rVV10, 0.33 (29%) in optB88-vdW and 0.29 (25%) in RPBE. In rev-vdW-DF2, all of them were too strong. RPBE's error is mostly that of NH₃ and two alkanes, which it binds too weakly or not at all. In rev-vdW-DF2, 7 differences between them of over 0.2 eV (0.61 on average) were 25% off, and 100% had the right sign. So rev-vdW-DF2 missed our pass mark (0.2 eV and 25%, with differences under 50% off and 85% right in sign). Trends between faces are barely tested. No measured case had a halogen, a precursor or a large ligand, or was on Mo or a compound.", "That check is of clean faces. Among spectators only two values were checked, water's binding among O on Ru and CO's barrier to burning among O on Rh (with 0.44 of a layer, against the measured 0.5), and the mean absolute error was 0.18 eV (20% of the mean size) in rev-vdW-DF2, 0.33 (37%) in r²SCAN+rVV10, 0.18 (21%) in optB88-vdW and 0.27 (30%) in RPBE. These are too few for a pass.", "A lower arrangement may exist. A fragment that is no step's reactant has seldom had such a start.", "Of 161 random states and tops on covered faces, a search twice as long from another seed found one lower by over 0.1 eV for 29 (18%), by 1.12 eV at most, and only a higher one for 25. It found one for 1 of the 2 that had none.", "In 14 random cases with no spin in the narrower cells, VASP's r²SCAN+rVV10 gave the saddles' heights over their two ends within 0.008 eV of this program's on average (1.0% of their mean size), and 0.04 eV at worst."], "search": "The learned potential PET-MAD relaxed 68 starts, and then 32 changes to the lowest. Some were set aside, as a spectator rose out of contact with the slab (6 starts). Another learned potential relaxed the lowest again. DFT relaxed 5 of the proposed structures.", "reaction": "CH3(g) → CH3*", "its_energy_eV": {"covered": {"rev-vdW-DF2": -1.56, "r²SCAN+rVV10": -1.36, "optB88-vdW": -1.61, "RPBE": -0.89, "range": "0.72 eV, 53% of their mean size (0.25 eV without RPBE)", "signs": "agree"}, "clean": {"rev-vdW-DF2": -2.9, "r²SCAN+rVV10": -2.87, "optB88-vdW": -2.87, "RPBE": -2.54}}, "rise_from_the_clean_face_eV": {"rev-vdW-DF2": 1.34, "r²SCAN+rVV10": 1.5, "optB88-vdW": 1.27, "RPBE": 1.65, "range": "0.38 eV, 26% of their mean size (0.23 eV without RPBE)", "signs": "agree"}, "in_rev-vdW-DF2": {"bonded": "C to 1 Si", "bonded_on_the_clean_face": "C to 1 Si", "bonds_to_the_slab_Å": {"C1–Si(s)": [1.93]}, "own_bonds_Å": {"C1–H2": 1.1, "C1–H3": 1.1, "C1–H4": 1.1}, "bader_charge_e": -0.64, "bader_charges_e": {"C1": -0.65, "H2": 0.0, "H3": 0.0, "H4": 0.0}, "work_function_eV": {"the_layer_alone": 4.12, "with_it": 4.14}, "to_the_nearest_spectators_Å": ["H4–H(l) 2.22", "H2–H(l) 2.23", "C1–C(l) 3.23"], "structure_Å": "C1 0.00 0.00 1.71; H2 0.25 -1.03 1.99; H3 0.65 0.67 2.29; H4 -1.04 0.22 2.00; Si(s) 0.23 0.24 -0.19; H(l) -2.92 -0.91 2.33; H(l) -0.96 -2.88 2.32; C(l) -0.48 3.19 1.86"}, "run_times": ["a search for a fragment's layers with the learned potential PET-MAD (156 atoms): 7,983 s on 16 vCPUs (AMD EPYC).", "anneals by molecular dynamics, and relaxations with a learned potential, and not DFT (108 atoms): 103 s on one shared H100.", "relaxations with a learned potential, and not DFT, 2 runs (108 to 112 atoms): 1 s each on one shared H100.", "rev-vdW-DF2 relaxation of a slab in our DFT code, 7 runs (108 to 112 atoms): 76 to 263 s each on 16 vCPUs (AMD EPYC, Intel Xeon).", "rev-vdW-DF2 single point on a slab in our DFT code, with a search for lower electronic states, 3 runs (108 to 112 atoms): 27 to 576 s each on 16 vCPUs (AMD EPYC, Intel Xeon).", "a search for a fragment's poses with the learned potential PET-MAD (88 atoms): 124 s on 16 vCPUs (AMD EPYC).", "a search for a fragment's poses among spectators with the learned potential PET-MAD (112 atoms): 323 s on 16 vCPUs (AMD EPYC).", "r²SCAN+rVV10 single point on a slab in our DFT code, with a search for lower electronic states, 2 runs (108 to 112 atoms): 169 to 208 s each on 16 vCPUs (AMD EPYC, Intel Xeon).", "optB88-vdW single point on a slab in our DFT code, with a search for lower electronic states, 2 runs (108 to 112 atoms): 63 to 95 s each on 16 vCPUs (AMD EPYC, Intel Xeon).", "RPBE single point on a slab in our DFT code, with a search for lower electronic states, 2 runs (108 to 112 atoms): 28 to 45 s each on 16 vCPUs (AMD EPYC).", "rev-vdW-DF2 force constants of an adsorbate by finite differences in our DFT code (112 atoms): 282 s on 16 vCPUs (AMD EPYC)."]}